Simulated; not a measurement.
{"formula": "Hf2Ni5Cu2", "space_group": "C2/m", "property": "plasma frequency and Fermi velocity", "method": {"name": "r²SCAN", "program": "The DFT code and BoltzTraP2 26.3.1", "known_error": "In our tests on 28 metals, its plasma frequencies missed the measured ones by 13% in the median and were mostly too high, most of all in the magnets Fe and FeSn, at 1.7 and 2.6 times the measured."}, "notes": ["BoltzTraP2 interpolated the bands from 1370 irreducible k-points. The sums over the Fermi surface are at 300 K, without spin–orbit coupling. The plasma frequency is Drude's, unscreened. All electrons are taken to have one mean free path λ, which isn't calculated. Correlations that make electrons heavier are left out."], "structure": {"cell": {"a": 4.599, "b": 8.256, "c": 6.317, "beta": 107.22}, "sites": [["Hf", "4i", 0.38, 0, 0.7187], ["Ni", "2a", 0, 0, 0], ["Ni", "8j", 0.1408, 0.1625, 0.347], ["Cu", "4e", 0.25, 0.25, 0]], "relaxed_in": "r²SCAN", "starting_structure": "a calculated one, made by putting other elements into a structure from the Materials Project or the Crystallography Open Database and relaxing it with the learned potential PET-OMat"}, "values": {"plasma_frequency_eV": 3.56, "rms_fermi_velocity_1e5_m_per_s": 3.35, "resistivity_times_mean_free_path_1e-16_ohm_m2": 14.2, "lowest_plasma_frequency_eV": 2.42, "highest_plasma_frequency_eV": 4.27, "resistivity_times_mean_free_path_along_best_axis_1e-16_ohm_m2": 10.2, "resistivity_times_mean_free_path_along_worst_axis_1e-16_ohm_m2": 27.6}, "ground_state": {"method": "r²SCAN", "program": "dft", "energy_above_hull_meV_per_atom": 40, "magnetic_order": "none"}, "notes_on_the_results": {"notes": ["The plasma frequency is 4.27 eV at 14° from the normal to the bc plane, 3.73 at 14° from c and 2.42 along b, with a root mean square of 3.56. On their own k-mesh, these sums have 0.55 states per eV and atom at the Fermi level.", "The resistivity times λ is 10.2 × 10⁻¹⁶ Ω m² at 15° from the normal to the bc plane, 13.0 at 15° from c and 27.6 along b, with a harmonic mean of 14.2."]}, "run_times": {"this_property": ["r²SCAN single point with band energies, 6 runs (9 atoms, 486 k-points): from 14 s (bands at 196 k-points) to 28 s (bands at 320 k-points) on 16 vCPUs, summing to 2.1 min.", "BoltzTraP2, band interpolation and Boltzmann transport, 3 runs (9 atoms): from 5 s (7 bands, 196 irreducible k-points) to 9 s (8 bands, 1,370 irreducible k-points) on 4 vCPUs (Intel Xeon), summing to 19 s.", "Together these used 35 vCPU-minutes."]}}